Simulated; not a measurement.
{"formula": "LaRhZn2", "space_group": "Cmcm", "property": "relaxed structure and formation energy", "method": {"name": "r²SCAN", "program": "dft", "known_error": "On alloys and other crystals with few anions or none in our tests, it missed measured formation enthalpies by 0.05 eV per atom and volumes by 1.5% on average. Its competing phases and elements may have used one too. Put on one zero, their energies agreed within 0.13 meV per atom in nine of ten, but about one magnetic run in fifty ended in another state."}, "notes": ["A learned potential took the relaxation's first steps, and DFT finished it. No distortion of lower symmetry was looked for, except any that an order of spins or orbitals brings, so the crystal may be unstable against one.", "The hull is built from a list of measured and predicted phases of these elements, in the same method. Most of those were relaxed by a learned potential and then loosely by DFT, which in a few left the potential's cell as it was.", "In our tests the cohesive energies of 22 transition metals missed by 0.4 eV per atom on average, and a compound carries its elements' errors in proportion.", "The states at the Fermi level are averaged over about 0.1 eV.", "The formation energy is relative to double hcp La, fcc Rh and hcp Zn."], "values": {"formation_energy_eV_per_atom": -0.597, "energy_above_hull_meV_per_atom": 29, "cohesive_energy_eV_per_atom": 3.68, "band_gap_eV": 0.0, "states_at_fermi_level_per_eV_per_atom": 0.47, "unenhanced_sommerfeld_coefficient_mJ_per_K2_per_mol_of_atoms": 1.1, "density_g_per_cm3": 7.89, "volume_Å3_per_atom": 19.61, "magnetic_order": "none", "dimensions_of_bonding": 3, "is_polar": false, "nearest_neighbours_Å": {"Rh–Zn": 2.61, "La–Rh": 2.63}, "neighbours": {"La": "3 Rh (1 at 2.63 and 2 at 3.13 Å), 10 Zn (2 at 3.18, 4 at 3.24 and 4 at 3.37 Å) and 2 La at 3.99 Å", "Rh": "6 Zn (4 at 2.61 and 2 at 2.66 Å) and 3 La (1 at 2.63 and 2 at 3.13 Å)", "Zn": "3 Rh (2 at 2.61 and 1 at 2.66 Å), 4 Zn (2 at 2.86, 1 at 3.05 and 1 at 3.25 Å) and 5 La (1 at 3.18, 2 at 3.24 and 2 at 3.37 Å)"}, "lowest_mixture_of_other_formulas": [{"formula": "LaRhZn", "space_group": "Pnma", "share_of_atoms": 0.45, "formation_energy_eV_per_atom": -0.704, "structure_is_from": "the Materials Project"}, {"formula": "LaRh2Zn3", "space_group": "P6/mmm", "share_of_atoms": 0.3, "formation_energy_eV_per_atom": -0.65, "structure_is_from": "our own calculations"}, {"formula": "LaZn4", "space_group": "Cmcm", "share_of_atoms": 0.25, "formation_energy_eV_per_atom": -0.372, "structure_is_from": "the Materials Project"}], "energy_above_that_mixture_meV_per_atom": 8}, "structure": {"cell": {"a": 4.146, "b": 9.935, "c": 7.618}, "sites": [["La", "4c", 0, 0.0597, 0.25], ["Rh", "4c", 0, 0.7953, 0.25], ["Zn", "8f", 0, 0.3411, 0.0498]], "relaxed_in": "r²SCAN", "before_relaxation": {"source": "a calculated one from the Alexandria database", "space_group": "Cmcm", "cell": {"a": 4.204, "b": 9.911, "c": 7.64}, "sites": [["La", "4c", 0, 0.0659, 0.25], ["Rh", "4c", 0, 0.7926, 0.25], ["Zn", "8f", 0, 0.3496, 0.0509]]}}, "notes_on_the_results": {"notes": ["The crystal lies 29 meV per atom above another structure of this formula, one from our own calculations in space group Pnma. That structure has a formation energy of −0.626 eV per atom and 19.6 Å³ per atom, and is listed with 16 atoms in its primitive cell. On its own mesh of k-points, that structure's gap is zero in r²SCAN.", "The relaxed crystal is itself among the listed phases, one from Alexandria.", "No lower state came from starting with parallel or opposed spins."]}, "run_times": {"relaxation_and_ground_state": ["The learned potential PET-MAD, first guess at the structure, which DFT may not use (8 atoms): 12 s on 4 vCPUs (AMD EPYC).", "r²SCAN single point, 8 runs (8 atoms): from 11 s (240 k-points, light settings) to 28 s (240 k-points, spin-polarised, light settings) on 4 vCPUs (AMD EPYC), summing to 2.5 min.", "r²SCAN single point, 4 runs (16 atoms, spin-polarised, light settings): from 10 s (120 k-points) to 14 s (150 k-points) on 16 vCPUs (AMD EPYC), summing to 47 s.", "r²SCAN relaxation (8 atoms, 240 k-points, 7 steps): 14 s on 16 vCPUs (AMD EPYC).", "r²SCAN single point with band energies (8 atoms, 288 k-points, bands at 270 k-points): 13 s on 16 vCPUs (AMD EPYC).", "Together these used 30 vCPU-minutes."]}}